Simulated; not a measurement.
{"formula": "CsCdHSe2", "space_group": "Cmme", "property": "orbital make-up of the electronic states", "method": {"name": "r²SCAN+rVV10, with Löwdin's projections of the states", "program": "our DFT code", "known_error": "In our tests on 61 crystals, our DFT code and VASP agreed within 0.05 eV on a centre and 1 point on a share nine times in ten, but another choice of orbitals often changes a share by 10 to 60% of itself, and typically moves a centre by 0.1 eV, or by 0.3 for an early metal's d and 0.7 for a metal's p."}, "notes": ["Our DFT code projects the states on free atoms' orbitals, made orthogonal by Löwdin's method, and our own script averages over energy, so counts and shares are approximate.", "A shell's centre is the mean energy of the middle 80% of its filled states, over all its element's atoms, and its marks are the means around their 10% and 90% points. Its count includes its share of the bonds, so a formally empty shell has one too.", "In our tests against measurement (in arXiv:1505.05245 and arXiv:2007.11150), r²SCAN put the d states of Zn and Cd 1.6 to 3.2 eV too high.", "Energies are from the valence-band top, and states are counted down to −12 eV, or −17 for Cs 5p, Cd 4d and Se 4p. A shell may have gaps between its marks, so its centre is a mean and needn't be a level. Weight in a distant band can pull a mark far out, and the centre too.", "The shares of the highest filled and the lowest empty state are means over any states that are degenerate with them. Those within 0.3 eV can differ, since a flatter band nearby can outweigh that state.", "The empty d shell of Cs isn't projected on, so the other atoms' shares take in part of that weight.", "These states are calculated without spin–orbit coupling, which would split Cs 5p and Se 4p.", "The remaining notes are on the crystal's structure and ground state.", "The gap in r²SCAN+rVV10 is typically 20 to 30% too narrow, by our tests."], "caution": "Some of these results are doubtful; see the notes after them.", "structure": {"cell": {"a": 6.69, "b": 14.065, "c": 5.688}, "sites": [["Cs", "4g", 0, 0.25, 0.2335], ["Cd", "4a", 0.25, 0, 0], ["H", "4d", 0, 0, 0.5], ["Se", "8m", 0, 0.0931, 0.7171]], "relaxed_in": "r²SCAN+rVV10", "starting_structure": "a calculated one from the Alexandria database"}, "values": {"filled_shells": {"Cs 5p": {"electrons_per_atom": 6.0, "centre_eV": -8.24, "lower_mark_eV": -8.5, "upper_mark_eV": -7.8}, "Cd 4d": {"electrons_per_atom": 10.0, "centre_eV": -7.79, "lower_mark_eV": -8.1, "upper_mark_eV": -7.6}, "H 1s": {"electrons_per_atom": 0.7, "centre_eV": -4.44, "lower_mark_eV": -5.5, "upper_mark_eV": -4.1}, "Se 4p": {"electrons_per_atom": 5.0, "centre_eV": -1.64, "lower_mark_eV": -4.5, "upper_mark_eV": -0.3}}, "shares_within_0.3_eV_of_the_valence_band_top_percent": {"Se 4p": 95, "Cd 4d": 2, "the rest": 3}, "shares_within_0.3_eV_of_the_conduction_band_bottom_percent": {"Se 4p": 17, "H 1s": 1, "the rest": 82}, "shares_of_the_highest_filled_state_percent": {"Se 4p": 96, "Cd 4d": 3, "the rest": 1}, "shares_of_the_lowest_empty_state_percent": {"Se 4p": 12, "H 1s": 2, "the rest": 86}}, "ground_state": {"method": "r²SCAN+rVV10", "program": "our DFT code", "energy_above_hull_meV_per_atom": 57, "magnetic_order": "none"}, "notes_on_the_results": {"notes": ["The highest energy at which Cs 5p holds most of the states is −7.97 eV, with no empty range between that and the next filled states.", "The rest of the states lies in shells that aren't named, such as most elements' outer s, or in no orbital, as between the atoms. At the conduction-band bottom it is so large that the named shells are a poor description. Most metals' empty p shells aren't projected on, so their neighbours' counts and shares take in part of that weight."]}, "run_times": {"this_property": ["Our DFT code, r²SCAN+rVV10 single point with density of states (10 atoms, 80 k-points, 810-point k-mesh for the density of states): 12 s on 16 vCPUs (AMD EPYC)."]}}